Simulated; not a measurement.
{"formula": "La3MgGa2", "space_group": "P4/mmm", "property": "relaxed structure and formation energy", "method": {"name": "r²SCAN", "program": "dft", "known_error": "On alloys and other crystals with few anions or none in our tests, it missed measured formation enthalpies by 0.05 eV per atom and volumes by 1.5% on average. Its competing phases and elements may have used any of our builds. Put on one zero, their energies agreed within 0.13 meV per atom in nine of ten, but about one magnetic run in fifty ended in another state."}, "notes": ["A learned potential took the relaxation's first steps, and DFT finished it. No distortion of lower symmetry was looked for, except any that an order of spins or orbitals brings, so the crystal may be unstable against one.", "The hull is built from a list of measured and predicted phases of these elements, in the same method. Most of those were relaxed by a learned potential and then loosely by DFT, which in a few left the potential's cell as it was.", "The states at the Fermi level are averaged over about 0.1 eV.", "A label such as La1 counts that element's sites, in the structure's order.", "The formation energy is relative to double hcp La, hcp Mg and α-Ga."], "caution": "Some of these results are doubtful; see the notes after them.", "values": {"formation_energy_eV_per_atom": -0.454, "energy_above_hull_meV_per_atom": 71, "cohesive_energy_eV_per_atom": 3.65, "band_gap_eV": 0.0, "states_at_fermi_level_per_eV_per_atom": 0.63, "unenhanced_sommerfeld_coefficient_mJ_per_K2_per_mol_of_atoms": 1.49, "density_g_per_cm3": 5.65, "volume_Å3_per_atom": 28.42, "magnetic_order": "none", "dimensions_of_bonding": 3, "is_polar": false, "nearest_neighbours_Å": {"La–Ga": 3.21, "La–Mg": 3.47}, "neighbours": {"La1": "8 Ga at 3.32 Å and 6 La (2 at 3.72 and 4 at 3.79 Å)", "La2": "4 Ga at 3.21 Å, 4 Mg at 3.47 Å and 5 La (1 at 3.72 and 4 at 3.79 Å)", "Mg": "8 La at 3.47 Å", "Ga": "8 La (4 at 3.21 and 4 at 3.32 Å)"}, "shortest_distances_of_other_pairs_Å": {"Mg–Mg": 3.79, "Ga–Ga": 3.79, "Mg–Ga": 3.97}, "lowest_mixture_of_other_formulas": [{"formula": "La5Ga3", "space_group": "P4/ncc", "share_of_atoms": 0.571, "formation_energy_eV_per_atom": -0.557, "structure_is_from": "the Materials Project"}, {"formula": "LaMgGa", "space_group": "P-62m", "share_of_atoms": 0.357, "formation_energy_eV_per_atom": -0.548, "structure_is_from": "the Materials Project"}, {"formula": "LaMg2", "space_group": "Fd-3m", "share_of_atoms": 0.071, "formation_energy_eV_per_atom": -0.15, "structure_is_from": "the Materials Project"}], "energy_above_that_mixture_meV_per_atom": 71}, "structure": {"cell": {"a": 3.792, "c": 11.855}, "sites": [["La", "1a", 0, 0, 0], ["La", "2g", 0, 0, 0.3139], ["Mg", "1d", 0.5, 0.5, 0.5], ["Ga", "2h", 0.5, 0.5, 0.1652]], "relaxed_in": "r²SCAN", "before_relaxation": {"source": "a calculated one from the Alexandria database", "space_group": "P4/mmm", "cell": {"a": 3.778, "c": 11.846}, "sites": [["La", "1a", 0, 0, 0], ["La", "2g", 0, 0, 0.3156], ["Mg", "1d", 0.5, 0.5, 0.5], ["Ga", "2h", 0.5, 0.5, 0.1644]]}}, "notes_on_the_results": {"notes": ["Another structure of this formula, one from Alexandria in space group P-3m1, lies 10 meV per atom below the crystal. That structure has a formation energy of −0.464 eV per atom and 28.1 Å³ per atom, and is listed with 12 atoms in its primitive cell. On its own mesh of k-points, that structure's gap is zero in r²SCAN.", "No lower state came from starting with parallel or opposed spins. The first, coarse run had moments, which died in the relaxation."]}, "run_times": {"relaxation_and_ground_state": ["The learned potential PET-MAD, first guess at the structure, which DFT may not use (6 atoms): 16 s on 4 vCPUs (AMD EPYC).", "r²SCAN single point, 13 runs: from 6 s (6 atoms, 200 k-points, light settings) to 24 s (12 atoms, 98 k-points, spin-polarised, light settings) on 4 vCPUs, summing to 3.0 min.", "r²SCAN single point (12 atoms, 128 k-points, spin-polarised, light settings): 12 s on 16 vCPUs (AMD EPYC).", "r²SCAN relaxation, 2 runs (6 atoms, 256 k-points, spin-polarised, 6 steps): 14 to 17 s each on 16 vCPUs (AMD EPYC).", "r²SCAN single point with band energies (6 atoms, 256 k-points, bands at 126 k-points): 13 s on 4 vCPUs (AMD EPYC).", "Together these used 25 vCPU-minutes."]}}